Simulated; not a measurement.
{"series": "Single H atoms in oxygen vacancies in amorphous In–W oxide (In:W = 5:1)", "what_changes": "the site, named by the metals about the O that was taken out", "about": "These values are gathered from the members' own records, and the series may have further members that aren't given here. A pair of members is compared in the methods that have both. The methods disagree on it if two put it in opposite orders, each by more than any stated margin, and it's otherwise too close to tell if one is within that margin. Signs are counted likewise. A percentage is null where the mean size is within the margin. Agreement between methods doesn't show that they're right.", "quantities": [{"quantity": "the level (+1/−1) from the conduction edge, in eV", "methods_and_checks": ["Plane-wave PAW DFT, in periodic amorphous cells of 52 to 72 metal atoms that a learned potential quenched and r²SCAN relaxed. r²SCAN found the structures, and the hybrids are single points there. DD-PBE0 has 1/ε∞ of exact exchange, and HISS is a double range-separated hybrid. \"HSE06, relaxed\" is no single point, but has each structure converged again in HSE06. At each charge DFT relaxed starting structures about the site, and for a full shell that stayed there a learned potential proposed more. The lowest form at the site was taken, which needn't be the lowest in the cell. Where hops were searched, it then settled, step by step, into any lower minimum that it reaches with its electrons kept, either over less than 0.2 eV or, if that minimum is no hop away, by a way no higher than its lowest hop. Values are for the settled form unless they say otherwise. No search was made for single electrons on one or two W ions, which r²SCAN may not hold. Only forms with the H on metal were searched, and a hydroxyl beside trapped electrons may lie lower, as one did by 1.1 eV in r²SCAN in a cell of amorphous SnO₂. Further electrons count as the defect's if a metal within 4.2 Å of the H has a good share of them, so their trap may be a new bond beside it. Some starts at −1 moved metals, an O or the H by 1 to 3 Å to make room for one, and how fast such a form arises is unknown. The learned potential followed up only the first round of those starts, and only where that gave a new or lower form. A formation energy has the Fermi level at the conduction edge, counts O from ½O₂ and H from ½H₂ at rest, and has Kumagai and Oba's correction for a charge's images. A level (q/q′) is the Fermi level at which those charges tie. Levels are counted from the same method's conduction edge in the perfect cell, with its atoms at rest, so a negative one is in the gap and a positive one in the band. A site that has no such form, as one that traps nothing, has no value. A random sample of defects was repeated, across some tens of amorphous oxides of In or Sn with various other cations. From each method's conduction edge, 136 levels lay on average 0.53 eV higher in r²SCAN than in the RPA with G₀W₀'s edge, and 0.38 higher in HSE06 (20 and 14% of G₀W₀'s gap). DD-PBE0's and HISS's differed from the RPA's by 2 and 4% of it (root mean squares), though their gaps are 19 and 23% wider. None of those was a one-electron level, or that of a hydroxyl's own search. Shallow forms may ionise in a larger cell. Nothing that this method gives for defects in this film has been checked against measurements. Against six measured amorphous oxides with Sn or Mg, HSE06's gaps were on average 31% too narrow, and HISS's and DD-PBE0's 12 and 15% off (root mean squares). What follows is of the same method in oxides of In, Ga and Zn alone. We found no measured thermodynamic level or formation energy of this defect in an amorphous film, so those and their trends with composition are unchecked. In crystalline ZnO, r²SCAN makes H on an O site a shallow donor, as is observed. Five of hydrogen's harmonic wavenumbers in crystalline ZnO and In₂O₃ were 5.3% from measured ones in r²SCAN (root mean square, with the stretches' anharmonicity taken out), which just misses our bar of 5%. This defect's two were 8% low and 5% high. HSE06's gap of amorphous InGaZnO₄ is 21% under measured ones, and DD-PBE0's and HISS's are 8 to 9% over."], "members": [{"member": "cell 1, site 114 (In4)", "HSE06": 0.14, "DD-PBE0": -0.21, "HISS": -0.15, "HSE06, relaxed": 0.1}, {"member": "cell 1, site 89 (In3)", "r²SCAN": 0.87, "HSE06": 0.61, "HSE06, relaxed": 0.57}, {"member": "cell 2, site 117 (In2W)", "note": "Its trapped form is shallow in r²SCAN.", "r²SCAN": 0.68, "DD-PBE0": 0.11, "HSE06, relaxed": 0.42}, {"member": "cell 2, site 163 (In3)", "note": "Its trapped form is shallow in r²SCAN.", "HSE06": 0.52, "DD-PBE0": 0.18, "HISS": 0.28, "HSE06, relaxed": 0.47}, {"member": "cell 3, site 161 (In4)", "r²SCAN": 0.28, "HSE06": 0.21, "DD-PBE0": -0.13, "HISS": 0.03, "HSE06, relaxed": 0.18}, {"member": "cell 3, site 64 (In3)", "r²SCAN": 0.49, "HSE06": 0.35, "DD-PBE0": 0.01, "HSE06, relaxed": 0.3}, {"member": "cell 4, site 111 (In2W)", "note": "Its defect led to a lower form of the cell. Its trapped form is shallow in r²SCAN.", "r²SCAN": 0.7, "HSE06": 0.53, "DD-PBE0": 0.19, "HISS": 0.28, "HSE06, relaxed": 0.5}, {"member": "cell 4, site 128 (In4)", "note": "Its defect led to a lower form of the cell.", "r²SCAN": 0.53, "HSE06": 0.28, "DD-PBE0": -0.06, "HISS": 0.01, "HSE06, relaxed": 0.22}, {"member": "cell 5, site 138 (In2W2)", "r²SCAN": 0.56, "HSE06": 0.36, "DD-PBE0": 0.01, "HISS": 0.08}, {"member": "cell 5, site 77 (InW2)", "r²SCAN": 0.46, "HSE06": 0.24, "DD-PBE0": -0.11, "HISS": -0.07, "HSE06, relaxed": 0.24}, {"member": "cell 6, site 117 (In2W)", "r²SCAN": 0.55, "HSE06": 0.38, "DD-PBE0": 0.03, "HISS": 0.15}, {"member": "cell 6, site 91 (In4)", "r²SCAN": 0.48, "HSE06": 0.26, "DD-PBE0": -0.08, "HISS": -0.05, "HSE06, relaxed": 0.22}]}, {"quantity": "the level (+1/−1) from the conduction edge once each charge has made the most downhill of its lowest few hops, if any, in eV", "methods_and_checks": ["Plane-wave PAW DFT, in periodic amorphous cells of 52 to 72 metal atoms that a learned potential quenched and r²SCAN relaxed. r²SCAN found the structures, and the hybrids are single points there. DD-PBE0 has 1/ε∞ of exact exchange, and HISS is a double range-separated hybrid. \"HSE06, relaxed\" is no single point, but has each structure converged again in HSE06. At each charge DFT relaxed starting structures about the site, and for a full shell that stayed there a learned potential proposed more. The lowest form at the site was taken, which needn't be the lowest in the cell. Where hops were searched, it then settled, step by step, into any lower minimum that it reaches with its electrons kept, either over less than 0.2 eV or, if that minimum is no hop away, by a way no higher than its lowest hop. Values are for the settled form unless they say otherwise. No search was made for single electrons on one or two W ions, which r²SCAN may not hold. Only forms with the H on metal were searched, and a hydroxyl beside trapped electrons may lie lower, as one did by 1.1 eV in r²SCAN in a cell of amorphous SnO₂. Further electrons count as the defect's if a metal within 4.2 Å of the H has a good share of them, so their trap may be a new bond beside it. Some starts at −1 moved metals, an O or the H by 1 to 3 Å to make room for one, and how fast such a form arises is unknown. The learned potential followed up only the first round of those starts, and only where that gave a new or lower form. A formation energy has the Fermi level at the conduction edge, counts O from ½O₂ and H from ½H₂ at rest, and has Kumagai and Oba's correction for a charge's images. A level (q/q′) is the Fermi level at which those charges tie. Levels are counted from the same method's conduction edge in the perfect cell, with its atoms at rest, so a negative one is in the gap and a positive one in the band. A site that has no such form, as one that traps nothing, has no value. A random sample of defects was repeated, across some tens of amorphous oxides of In or Sn with various other cations. From each method's conduction edge, 136 levels lay on average 0.53 eV higher in r²SCAN than in the RPA with G₀W₀'s edge, and 0.38 higher in HSE06 (20 and 14% of G₀W₀'s gap). DD-PBE0's and HISS's differed from the RPA's by 2 and 4% of it (root mean squares), though their gaps are 19 and 23% wider. None of those was a one-electron level, or that of a hydroxyl's own search. Shallow forms may ionise in a larger cell. Nothing that this method gives for defects in this film has been checked against measurements. Against six measured amorphous oxides with Sn or Mg, HSE06's gaps were on average 31% too narrow, and HISS's and DD-PBE0's 12 and 15% off (root mean squares). What follows is of the same method in oxides of In, Ga and Zn alone. We found no measured thermodynamic level or formation energy of this defect in an amorphous film, so those and their trends with composition are unchecked. In crystalline ZnO, r²SCAN makes H on an O site a shallow donor, as is observed. Five of hydrogen's harmonic wavenumbers in crystalline ZnO and In₂O₃ were 5.3% from measured ones in r²SCAN (root mean square, with the stretches' anharmonicity taken out), which just misses our bar of 5%. This defect's two were 8% low and 5% high. HSE06's gap of amorphous InGaZnO₄ is 21% under measured ones, and DD-PBE0's and HISS's are 8 to 9% over."], "members": [{"member": "cell 1, site 114 (In4)", "HSE06": 0.14, "DD-PBE0": -0.21, "HISS": -0.15, "HSE06, relaxed": 0.1}, {"member": "cell 1, site 89 (In3)", "r²SCAN": 0.89, "HSE06": 0.75, "HISS": 0.46}, {"member": "cell 2, site 117 (In2W)", "note": "Its trapped form is shallow in r²SCAN.", "r²SCAN": 0.68, "DD-PBE0": 0.11, "HSE06, relaxed": 0.42}, {"member": "cell 2, site 163 (In3)", "note": "Its trapped form is shallow in r²SCAN.", "r²SCAN": 0.93, "HSE06": 0.82, "DD-PBE0": 0.47, "HISS": 0.55}, {"member": "cell 3, site 161 (In4)", "r²SCAN": 0.37, "HSE06": 0.33, "DD-PBE0": -0.02, "HISS": 0.06}, {"member": "cell 3, site 64 (In3)", "r²SCAN": 0.65, "HSE06": 0.48, "DD-PBE0": 0.14, "HISS": 0.14}, {"member": "cell 4, site 111 (In2W)", "note": "Its defect led to a lower form of the cell. Its trapped form is shallow in r²SCAN.", "r²SCAN": 0.7, "HSE06": 0.53, "DD-PBE0": 0.19, "HISS": 0.28, "HSE06, relaxed": 0.5}, {"member": "cell 4, site 128 (In4)", "note": "Its defect led to a lower form of the cell.", "r²SCAN": 1.08, "DD-PBE0": 0.51, "HISS": 0.5, "HSE06, relaxed": 0.81}, {"member": "cell 5, site 138 (In2W2)", "r²SCAN": 0.56, "HSE06": 0.36, "DD-PBE0": 0.01, "HISS": 0.08}, {"member": "cell 5, site 77 (InW2)", "r²SCAN": 0.46, "HSE06": 0.24, "DD-PBE0": -0.11, "HISS": -0.07, "HSE06, relaxed": 0.24}, {"member": "cell 6, site 117 (In2W)", "r²SCAN": 0.76, "HSE06": 0.59, "DD-PBE0": 0.25, "HISS": 0.38, "HSE06, relaxed": 0.55}, {"member": "cell 6, site 91 (In4)", "r²SCAN": 0.7, "HSE06": 0.52, "HISS": 0.14, "HSE06, relaxed": 0.49}]}, {"quantity": "the formation energy at charge +1, in eV"}, {"quantity": "the formation energy at charge −1, in eV"}, {"quantity": "the energy of filling the same site's vacancy from H₂, from charge 0 to +1, for each H and with electrons at the conduction edge, in eV"}, {"quantity": "the energy of filling the same site's vacancy from H₂, from charge +2 to +1, for each H and with electrons at the conduction edge, in eV"}, {"quantity": "the barrier of the lowest hop found at charge +1 (from H on metal to a hydroxyl), in eV"}, {"quantity": "the barrier of the lowest hop found at charge +1 (H moves among the metals), in eV"}]}